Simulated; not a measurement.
{"title": "Selective deposition: binding and first reactions of H₂ [hydrogen] on bare WC(0001), ending in W", "notation": "A star marks what is bound to the surface.", "series": [{"series": "Selective deposition: H₂ [hydrogen] on each surface", "what_changes": "the surface"}, {"series": "Selective deposition: each co-reactant on bare WC(0001), ending in W", "what_changes": "the co-reactant"}], "method": {"slab": "The slab was cut from the bulk crystal, with 7 atomic layers, and W outermost on both sides. The lowest 3 are held at the bulk's places. For this record DFT relaxed all but the 36 held atoms of the slab's 84 (W₄₈C₃₆), in a periodic cell of 10.07 by 10.07 Å at 120° (0.88 nm²) that is 25 Å high.", "dft": "Plane-wave PAW DFT, with a cutoff of 510 eV (around which the plane waves fade out), a 3×3 mesh of k-points centred on Γ, Gaussian smearing of 0.2 eV and a dipole correction. Each gas is one molecule in a box, at the same cutoff. Structures were converged on r²SCAN+rVV10's own forces, to 0.03 eV/Å unless a doubt says otherwise, by our optimiser, in which a learned potential only chooses the next point. Each energy is then a single point with a search for lower electronic states, magnetic ones included. The values in optB88-vdW, rev-vdW-DF2 and RPBE are such single points on r²SCAN+rVV10's structures, and not those methods' own minima or saddles. RPBE has no dispersion term, so can put a state that dispersion binds, as it does a large adsorbed molecule, far too high.", "search_for_poses": "Poses of the whole molecule were proposed by the learned potential PET-MAD-S 1.6.0 and another learned potential, from 208 starts and by brief heating. DFT relaxed 4 of the lowest. The bound state is the lowest that stayed whole, of those and of the reactions' own starts, and a lower one may exist.", "search_for_reactions": "The sorts of reaction were chosen by rule, from the molecule's groups and the face's sites. Each was searched with the potential PET-MAD (PET-MAD-S 1.6, learned from r²SCAN without spin), with D3(BJ) added, from many docked starts at a few sites of each kind and from the lowest poses, by climbing from half-made bonds and by driving them. DFT followed the likeliest paths of the likeliest sorts, going by their tops and by how firmly their products are held. A product is its own path's, and a lower one may lie at another site. A saddle has a negative curvature in DFT, and was followed down on both sides. No barrier was searched for between the gas, the bound state and a path's own start. A lower path, or another reaction altogether, may exist.", "warnings": "The optimiser's points go through the program's interface for dynamics, which can warn of a trajectory's energy whenever the search jumps to an unrelated structure. A real change of electronic state at a given structure shows against its single point, and is then listed as a doubt.", "states": "All of these are r²SCAN+rVV10's, unless a key names another method. An atom's number is its place in the cell, and a bonded neighbour is any atom within about 1.3 times the sum of the covalent radii, which at a saddle can be a mere contact. Energies count from the surface before the step, with any arriving gas far away. An imaginary wavenumber is from DFT's curvature along a direction that the optimiser's model gave, so its size is a lower limit. Where a molecule has no bound empty level, its LUMO is a state of its box. A d band's centre is taken from 10 eV below the Fermi level to 5 eV above. The dipole is the whole cell's, and is positive where its positive end is on top. Lists of vibrations hold the other atoms still, and so can give a smaller imaginary one. Positions are those of the molecule and the atoms that hold it, with the vacuum along +z."}, "known_errors": ["This method's transition states missed our check against measurements: r²SCAN+rVV10 put 18 of 19, mostly of small molecules on silicon and metals, lower against the gas than experiments do, and was off by 0.38 eV on average (76% of their mean size, or 3.7 decades in a rate at 250 °C), and rev-vdW-DF2 by 0.30 eV (59%). A second check judged r²SCAN+rVV10's mean errors by pass marks that we fixed beforehand. Its measurements are mostly of small molecules, and its desorptions mostly of weakly bound ones, near 200 K. The 55 free-energy barriers to desorption from metals were 22% off, mostly too high, which passes, but is no better than guessing one value for all (rev-vdW-DF2 was 30% off, mostly too low, and misses). Without Au and Ag r²SCAN+rVV10's error is 32%, which would miss. The 31 on bare oxides and graphite were 18% off, which passes (rev-vdW-DF2 was 29% off, and misses). The 20 prefactors of desorption were 1.5 decades off, mostly too high, which only just passes, but is no better than guessing one value for all. The 16 free-energy barriers to a first reaction on metals were 26% off, mostly too low, which misses (rev-vdW-DF2 was 26% off, mostly too low, and misses). The 14 free-energy barriers to a layer's decomposition on metals were 51% off, mostly too high, which misses, and is no better than guessing one value for all (rev-vdW-DF2 was 50% off, and misses). The worst was four times too high, in a perfect layer that left its fragments no free site, and 3 more layers gave no value. The 10 chances that a precursor reacts at a collision were 4.2 decades off, too high in 8, which misses, and is no better than guessing one value for all (rev-vdW-DF2 was 4.0 decades off, too high in 8, and misses). About half of those references are our estimates from the dose that saturates a face, whereas the calculation is for its best site. The 12 chances that H₂ or CH₄ reacts at a collision with a metal were 1.6 decades off, too high in 12, which passes (rev-vdW-DF2 was 1.0 decades off, too high in 10, and passes). The 43 full layers' densities were 27% off, which misses. On metals the outcome was right for 42 of 43 molecules that react on heating, and 18 of 27 that leave whole, which misses. Another 5 of its slowest cases hadn't ended. No rate was checked for a precursor of Mo, Ru or Hf, on a native oxide, or for any precursor on a layer.", "In r²SCAN+rVV10, 39 bound states moved by 0.02 eV on average (1% of the binding), and by 0.2 eV at most. The tops of 34 fastest reactions moved by 0.11 eV (11% of the barrier): four were lower by 0.1 to 0.5 eV, and three were higher, the worst by 0.8 and 1.2 eV. Once a slower reaction's top fell by 0.5 eV, which made it the fastest. Both searches share their potentials and their rules for sites, so they can miss the same path.", "Outside the rates, energies are electronic ones, extrapolated to no smearing, with no zero-point, thermal or entropy terms and no spin–orbit coupling. They hold for this slab and coverage, and the slab's size wasn't varied for this case.", "The face is one ideal slab, without steps, defects or impurities other than any that its description names, and it carries one such molecule in each cell.", "These are calculated steps on ideal slabs, and no forecast of whether or where a film grows, even where the methods agree. A rule that we built on such steps called 22 of 50 published cases of selective deposition rightly (44%), where always saying “no selectivity” gets 25."], "binding": {"value": {"quantity": "adsorption energy, which is negative where it binds. With its sign turned it's the barrier to desorption, if none lies in the way of adsorption", "eV": {"r²SCAN+rVV10": -0.54, "optB88-vdW": -0.41, "rev-vdW-DF2": -0.45, "RPBE": -0.23}, "agreement": "The slab's 3 methods with dispersion agree on the sign, and span 0.13 eV, or 24% of r²SCAN+rVV10's value. RPBE, without dispersion, has the same sign as r²SCAN+rVV10."}, "relaxed_poses_above_the_lowest_in_r²SCAN+rVV10_eV": "0.00 (it reacted), 0.00 (it reacted), 1.19, 1.19. These are the relaxations' own energies, before any search for a lower magnetic state.", "held_by": "2 bonds between its H and the face's W", "shortest_distances_Å": {"its H to the face's W": 1.9}, "its_most_stretched_bond": "H–H, by 14%", "states": {"the surface alone": {"bonded_neighbours_Å": {"W77": "C65 2.16, C61 2.16, C62 2.16"}, "bader_charges_e": {"W77": 0.72}, "work_function_eV": 5.17, "d_band_centres_from_the_fermi_level_eV": {"W77": -0.37}, "dipole_e_Å": -0.01}, "the free molecule": {"bonded_neighbours_Å": {"H85": "H86 0.74", "H86": "H85 0.74"}, "bader_charges_e": {"H85": 0.0, "H86": 0.0}, "homo_lumo_gap_eV": {"r²SCAN+rVV10": 10.91}}, "the bound molecule": {"bonded_neighbours_Å": {"W77": "H85 1.90, H86 1.90, C62 2.17, C65 2.18, C61 2.19", "H85": "H86 0.85, W77 1.90", "H86": "H85 0.85, W77 1.90"}, "bader_charges_e": {"W77": 0.8, "H85": -0.07, "H86": -0.07, "sum over the atoms from the gas": -0.13}, "work_function_eV": 4.98, "dipole_e_Å": 0.08}}, "vibrations": {"method": "r²SCAN+rVV10, harmonic, with imaginary wavenumbers written as negative", "moving_atoms": "H2", "zero_point_energy_less_the_reactants_eV": 0.12, "wavenumbers_per_cm": [2868, 1635, 976, 400, 337, 81]}, "positions_Å": "C61 -0.84 4.36 13.11; C62 -0.84 7.26 13.11; C65 1.67 5.81 13.11; W77 0.00 5.83 14.51; H85 -0.33 5.53 16.36; H86 0.33 6.05 16.37"}, "reactions": [{"sort": "scission of its H–H bond", "equation": "H₂ → H* + H*", "reacting_bonds": {"where_the_path's_search_began": "over one W atom", "bonds_to_break": ["H85–H86"], "pairs_that_the_search_drew_together": ["H86–W82", "H85–W82"]}, "outcome": "One saddle was found on the path. The product has a lower form, which a learned potential found and DFT relaxed, and the way to it wasn't calculated. The reaction energy is that form's.", "values": [{"quantity": "barrier, from the bound molecule to the highest saddle", "eV": {"r²SCAN+rVV10": 0.18, "optB88-vdW": 0.21, "rev-vdW-DF2": 0.19, "RPBE": 0.21}, "agreement": "The slab's 3 methods with dispersion span 0.03 eV, or 17% of r²SCAN+rVV10's value."}, {"quantity": "energy of the highest saddle, from the reactants apart", "eV": {"r²SCAN+rVV10": -0.35, "optB88-vdW": -0.2, "rev-vdW-DF2": -0.26, "RPBE": -0.02}, "agreement": "The slab's 3 methods with dispersion agree on the sign, and span 0.15 eV, or 43% of r²SCAN+rVV10's value."}, {"quantity": "reaction energy with all the products on the surface, from the reactants apart", "eV": {"r²SCAN+rVV10": -2.3, "optB88-vdW": -1.91, "rev-vdW-DF2": -2.0, "RPBE": -1.72}, "agreement": "The slab's 3 methods with dispersion agree on the sign, and span 0.39 eV, or 17% of r²SCAN+rVV10's value. RPBE, without dispersion, has the same sign as r²SCAN+rVV10."}], "notes": ["Where two minima follow each other on the path, the saddle between them wasn't located. They can differ in conformation or in bonding.", "In the potential, 4 of the 29 paths that were found reached the product with no saddle."], "states": [{"state": "the path's start", "is": "a minimum", "energy_eV": -0.03, "lengths_Å": {"H85–H86": 0.74, "H86–W82": 4.03, "H85–W82": 4.1}}, {"state": "intermediate 1", "is": "a minimum", "energy_eV": -0.54, "lengths_Å": {"H85–H86": 0.85, "H86–W82": 1.9, "H85–W82": 1.9}, "bonded_neighbours_Å": {"W82": "H85 1.90, H86 1.90, C67 2.18, C70 2.18, C66 2.19", "H85": "H86 0.85, W82 1.90", "H86": "H85 0.85, W82 1.90"}, "bader_charges_e": {"W82": 0.8, "H85": -0.06, "H86": -0.07, "sum over the atoms from the gas": -0.13}, "work_function_eV": 4.98, "dipole_e_Å": 0.08}, {"state": "the saddle", "is": "a saddle", "energy_eV": -0.35, "lengths_Å": {"H85–H86": 1.17, "H86–W82": 1.78, "H85–W82": 1.82}, "imaginary_wavenumber_per_cm": 940, "bonded_neighbours_Å": {"W82": "H86 1.78, H85 1.82, C67 2.19, C70 2.19, C66 2.20", "H85": "W82 1.82", "H86": "W82 1.78"}, "bader_charges_e": {"W82": 0.93, "H85": -0.21, "H86": -0.25, "sum over the atoms from the gas": -0.46}, "work_function_eV": 5.14, "dipole_e_Å": 0.0}, {"state": "the path's end", "is": "a minimum", "energy_eV": -2.01, "lengths_Å": {"H85–H86": 3.38, "H86–W82": 1.96, "H85–W82": 2.0}, "bonded_neighbours_Å": {"W82": "H86 1.96, H85 2.00, C70 2.16, C67 2.16, C66 2.17", "H85": "W82 2.00, W81 2.01, W78 2.01", "H86": "W82 1.96, W73 1.96, W83 1.96"}, "bader_charges_e": {"W82": 1.03, "H85": -0.48, "H86": -0.57, "sum over the atoms from the gas": -1.06}, "work_function_eV": 4.76, "dipole_e_Å": 0.18, "other_bonds_since_the_reactants": "W73–H86, W78–H85, W81–H85 and W83–H86 formed"}, {"state": "the settled product", "bonded_neighbours_Å": {"W82": "H86 1.96, C70 2.16, C67 2.16, C66 2.16", "H85": "W74 1.96, W78 1.97, W81 1.97", "H86": "W82 1.96, W83 1.97, W73 1.97"}, "bader_charges_e": {"W82": 0.91, "H85": -0.57, "H86": -0.57}, "work_function_eV": 4.82, "dipole_e_Å": 0.15}], "vibrations_at_its_top": {"method": "r²SCAN+rVV10, harmonic, with imaginary wavenumbers written as negative", "moving_atoms": "H2", "zero_point_energy_less_the_reactants_eV": 0.02, "wavenumbers_per_cm": [1856, 1668, 520, 481, 256, -943]}, "positions_Å": {"the saddle": "C66 4.19 1.45 13.11; C67 4.20 4.36 13.10; C70 6.71 2.90 13.10; W82 5.04 2.92 14.52; H85 4.46 1.92 15.92; H86 5.03 2.88 16.30", "the settled product": "C66 4.20 1.45 13.11; C67 4.19 4.37 13.11; C70 6.72 2.91 13.11; W73 7.58 4.37 14.47; W74 2.52 -1.45 14.47; W78 2.51 1.48 14.47; W81 5.06 0.01 14.47; W82 5.03 2.91 14.47; W83 5.03 5.84 14.47; H85 3.36 0.01 15.46; H86 5.88 4.37 15.46"}}], "rates": {"about": "Rates are by transition-state theory, from each named method's energies on r²SCAN+rVV10's structures, with a value for each temperature. The spread is the range of the methods' logarithms. rev-vdW-DF2 and optB88-vdW are close kin, so their agreement shows little. Gases are ideal, with their translation, rigid rotation, symmetry number and spin. Calculated vibrations are r²SCAN+rVV10's harmonic ones, of the whole molecule and of the surface's light atoms that it engages. A small imaginary one counts as real, and any under 50 cm⁻¹ is raised to that. Every site is taken to cover 0.2 nm², to match the calculated one, to ignore its neighbours and to trap each molecule that strikes it while it's empty. Desorption follows from that by detailed balance. “At once” marks a constant over kT/h, about 10¹³ s⁻¹, where this theory fails and no spread is given. A reaction's rate is how fast an unreacted site is converted for good, if that were its only reaction. A product can fall back until its by-product leaves, or until a further step uses it up, which is assumed to take a second. Only the time that a site spends unreacted is counted, so a rate can exceed that step's. An H atom that splits off an arriving molecule on a metal is assumed not to return. The rate includes the wait for a molecule, so it can't exceed the collisions, and methods that all reach that limit may still differ on the barrier. Tunnelling, other conformers and a weakly bound molecule's free gliding are left out, so the spread isn't the whole error. These are single steps on an ideal face, and not rates of growth.", "celsius": [150, 250, 350, 450], "gas_pressure_Pa": 10, "log10_collisions_with_a_site_per_second": [5.3, 5.2, 5.2, 5.1], "the_whole_molecule": {"vibrations": "calculated", "entropy_of_adsorption_J_per_mol_K_at_250_C_and_1_bar": -106, "desorption": {"log10_prefactor_per_second_at_250_C": 14.5, "arrhenius_activation_energy_eV_at_250_C": {"r²SCAN+rVV10": 0.45, "rev-vdW-DF2": 0.37, "optB88-vdW": 0.32}, "log10_rate_constant_per_second": {"r²SCAN+rVV10": [9.1, 10.2, 10.9, 11.4], "rev-vdW-DF2": [10.1, 11.0, 11.5, 11.9], "optB88-vdW": [10.7, 11.4, 11.9, 12.3], "spread": [1.6, 1.2, 1.0, 0.9]}}, "log10_share_of_sites_taken_if_it_did_not_react": {"r²SCAN+rVV10": [-3.9, -5.0, -5.7, -6.2], "rev-vdW-DF2": [-4.9, -5.8, -6.4, -6.8], "optB88-vdW": [-5.4, -6.2, -6.8, -7.1], "spread": [1.5, 1.2, 1.1, 0.9]}}, "reactions": [{"equation": "H₂ → H* + H*", "note": "By r²SCAN+rVV10 at 450 °C its H could return within a second, so its rate holds only if that H is carried off.", "vibrations": "calculated", "over_its_transition_state_from_the_bound_molecule": {"log10_prefactor_per_second_at_250_C": 12.6, "arrhenius_activation_energy_eV_at_250_C": {"r²SCAN+rVV10": 0.11, "rev-vdW-DF2": 0.12, "optB88-vdW": 0.13}, "log10_rate_constant_per_second": {"r²SCAN+rVV10": [11.4, 11.6, 11.8, 11.9], "rev-vdW-DF2": [11.3, 11.5, 11.7, 11.8], "optB88-vdW": [11.0, 11.3, 11.6, 11.7], "spread": [0.4, 0.3, 0.2, 0.2]}}, "log10_reverse_rate_constant_per_second": {"r²SCAN+rVV10": [-8.4, -4.1, -1.1, 1.0], "rev-vdW-DF2": [-5.9, -2.1, 0.6, 2.5], "optB88-vdW": [-5.6, -1.8, 0.8, 2.6], "spread": [2.8, 2.3, 1.9, 1.6]}, "log10_chance_that_a_colliding_molecule_reacts_before_it_leaves": {"r²SCAN+rVV10": [0.0, 0.0, 0.0, -0.1], "rev-vdW-DF2": [0.0, -0.1, -0.2, -0.4], "optB88-vdW": [-0.2, -0.3, -0.5, -0.7], "spread": [0.2, 0.3, 0.5, 0.6]}, "log10_rate_per_site_per_second": {"r²SCAN+rVV10": [5.3, 5.2, 5.1, 5.0], "rev-vdW-DF2": [5.2, 5.1, 4.9, 4.8], "optB88-vdW": [5.1, 4.9, 4.6, 4.5], "spread": [0.2, 0.3, 0.5, 0.5]}}]}, "run_times": ["placing of the adsorbate's starts, by geometry alone: 2 s on 4 vCPUs (Intel Xeon).", "relaxations with a learned potential, and not DFT, 2 runs (86 atoms): 1 to 13 s each on one shared H100.", "anneals by molecular dynamics, and relaxations with a learned potential, and not DFT, 2 runs (86 atoms): 53 to 58 s each on one shared H100.", "search for poses with the learned potential PET-MAD-S 1.6.0 and D3 (86 atoms): 268 s on 16 vCPUs (Intel Xeon).", "r²SCAN+rVV10 relaxation, with the learned potential PET-MAD choosing the steps, 6 runs (84 to 86 atoms): 87 to 222 s each on 16 vCPUs (AMD EPYC, Intel Xeon).", "r²SCAN+rVV10 single point, with a search for lower electronic states, 7 runs (84 to 86 atoms): 331 to 1,340 s each on 16 vCPUs (AMD EPYC, Intel Xeon).", "r²SCAN+rVV10 relaxation of a molecule in the DFT code, with the learned potential PET-MAD choosing the steps (2 atoms): 15 s on 8 vCPUs (AMD EPYC).", "r²SCAN+rVV10 single point of a molecule in the DFT code, with a search for lower electronic states (2 atoms): 15 s on 8 vCPUs (AMD EPYC).", "search for the step's paths with the learned potential PET-MAD and D3(BJ) (86 atoms): 2,823 s on 16 vCPUs (AMD EPYC).", "r²SCAN+rVV10 search for saddles and their ends in the DFT code, with the learned potential PET-MAD choosing the steps (86 atoms): 1,133 s on 32 vCPUs (AMD EPYC).", "rev-vdW-DF2 single point, with a search for lower electronic states, 3 runs (84 to 86 atoms): 159 to 632 s each on 16 vCPUs (AMD EPYC, Intel Xeon).", "optB88-vdW single point, with a search for lower electronic states, 3 runs (84 to 86 atoms): 400 to 771 s each on 16 vCPUs (Intel Xeon).", "RPBE single point, with a search for lower electronic states, 3 runs (84 to 86 atoms): 173 to 700 s each on 16 vCPUs (AMD EPYC, Intel Xeon).", "rev-vdW-DF2 single point of a molecule in the DFT code, with a search for lower electronic states (2 atoms): 9 s on 8 vCPUs (AMD EPYC).", "optB88-vdW single point of a molecule in the DFT code, with a search for lower electronic states (2 atoms): 10 s on 8 vCPUs (AMD EPYC).", "RPBE single point of a molecule in the DFT code, with a search for lower electronic states (2 atoms): 5 s on 8 vCPUs (AMD EPYC).", "rev-vdW-DF2 single points on 3 structures in the DFT code, with a search for lower electronic states (86 atoms): 1,409 s on 16 vCPUs (Intel Xeon).", "optB88-vdW single points on 3 structures in the DFT code, with a search for lower electronic states (86 atoms): 632 s on 16 vCPUs (AMD EPYC).", "RPBE single points on 3 structures in the DFT code, with a search for lower electronic states (86 atoms): 1,767 s on 16 vCPUs (Intel Xeon).", "r²SCAN+rVV10 force constants by finite differences in the DFT code, 3 runs (86 atoms): 295 to 386 s each on 16 vCPUs (AMD EPYC, Intel Xeon).", "r²SCAN+rVV10 force constants by finite differences in the DFT code (2 atoms): 29 s on 8 vCPUs (AMD EPYC)."]}